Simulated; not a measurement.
{"formula": "Zr2CuSb", "space_group": "P2_1/m", "property": "relaxed structure and formation energy", "method": {"name": "r²SCAN", "program": "dft", "known_error": "On compounds other than oxides and halides in our tests, it missed measured formation enthalpies by 0.06 eV per atom and volumes by 1.6% on average. Its competing phases and elements may have used any of our builds. Put on one zero, their energies agreed within 0.13 meV per atom in nine of ten, but about one magnetic run in fifty ended in another state."}, "notes": ["A learned potential took the relaxation's first steps, and DFT finished it. No distortion of lower symmetry was looked for, except any that an order of spins or orbitals brings, so the crystal may be unstable against one.", "The values with spin–orbit coupling rest on a further run, with no atom moved. All the others leave it out.", "The hull is built from a list of measured and predicted phases of these elements, in the same method. Most of those were relaxed by a learned potential and then loosely by DFT, which in a few left the potential's cell as it was.", "In our tests the cohesive energies of 22 transition metals missed by 0.4 eV per atom on average, and a compound carries its elements' errors in proportion.", "The states at the Fermi level are averaged over about 0.1 eV.", "A label such as Zr1 counts that element's sites, in the structure's order.", "The formation energy is relative to ω-Zr (lower in r²SCAN than its usual form), fcc Cu and rhombohedral Sb.", "Our list of phases has no other structure of this formula, so none was compared."], "structure": {"cell": {"a": 5.622, "b": 3.892, "c": 7.893, "beta": 110.84}, "sites": [["Zr", "2e", 0.1879, 0.25, 0.437], ["Zr", "2e", 0.2149, 0.25, 0.9174], ["Cu", "2e", 0.6658, 0.25, 0.289], ["Sb", "2e", 0.6574, 0.25, 0.7847]], "relaxed_in": "r²SCAN", "before_relaxation": {"source": "a calculated one from the Alexandria database", "space_group": "P2_1/m", "cell": {"a": 5.666, "b": 3.931, "c": 7.835, "beta": 110.38}, "sites": [["Zr", "2e", 0.1851, 0.25, 0.4354], ["Zr", "2e", 0.2082, 0.25, 0.9166], ["Cu", "2e", 0.6656, 0.25, 0.2888], ["Sb", "2e", 0.6548, 0.25, 0.7845]]}}, "values": {"formation_energy_eV_per_atom": -0.557, "energy_above_hull_meV_per_atom": 71, "cohesive_energy_eV_per_atom": 5.01, "band_gap_eV": 0.0, "states_at_fermi_level_per_eV_per_atom": 0.71, "unenhanced_sommerfeld_coefficient_mJ_per_K2_per_mol_of_atoms": 1.67, "density_g_per_cm3": 7.57, "volume_Å3_per_atom": 20.18, "magnetic_order": "none", "formation_energy_with_spin_orbit_eV_per_atom": -0.556, "band_gap_with_spin_orbit_eV": 0.0, "states_at_fermi_level_with_spin_orbit_per_eV_per_atom": 0.71, "dimensions_of_bonding": 3, "is_polar": false, "nearest_neighbours_Å": {"Cu–Sb": 2.58, "Zr–Cu": 2.75}, "neighbours": {"Zr1": "4 Cu (1 at 2.75, 2 at 2.81 and 1 at 3.29 Å), 3 Sb (2 at 2.95 and 1 at 3.06 Å) and 9 Zr at 3.28 to 3.89 Å", "Zr2": "3 Cu (2 at 2.77 and 1 at 3.12 Å), 4 Sb (1 at 2.93, 2 at 2.94 and 1 at 3.02 Å) and 7 Zr at 3.50 to 3.74 Å", "Cu": "2 Sb at 2.58 Å and 7 Zr at 2.75 to 3.29 Å", "Sb": "2 Cu at 2.58 Å (98° apart) and 7 Zr at 2.93 to 3.06 Å"}, "shortest_distances_of_other_pairs_Å": {"Cu–Cu": 3.89, "Sb–Sb": 3.89}, "lowest_mixture_of_other_formulas": [{"formula": "Zr5CuSb3", "space_group": "P6_3/mcm", "share_of_atoms": 0.75, "formation_energy_eV_per_atom": -0.776, "structure_is_from": "the Materials Project"}, {"formula": "Zr3Cu8", "space_group": "Pnma", "share_of_atoms": 0.141, "formation_energy_eV_per_atom": -0.181, "structure_is_from": "the Materials Project"}, {"formula": "Zr7Cu10", "space_group": "Cmce", "share_of_atoms": 0.109, "formation_energy_eV_per_atom": -0.183, "structure_is_from": "the Materials Project"}], "energy_above_that_mixture_meV_per_atom": 71}, "notes_on_the_results": {"notes": ["No lower state came from starting with parallel or opposed spins."]}, "run_times": {"relaxation_and_ground_state": ["The learned potential PET-MAD, first guess at the structure, which DFT may not use (8 atoms): 13 s on 4 vCPUs (Intel Xeon).", "r²SCAN single point, 10 runs (8 atoms): from 14 s (200 k-points, light settings) to 41 s (200 k-points, spin-polarised, light settings) on 4 vCPUs (AMD EPYC), summing to 3.9 min.", "r²SCAN single point, 3 runs: from 11 s (8 atoms, 560 k-points) to 16 s (16 atoms, 120 k-points, spin-polarised, light settings) on 16 vCPUs (AMD EPYC), summing to 42 s.", "r²SCAN relaxation (8 atoms, 240 k-points, 7 steps): 14 s on 16 vCPUs (AMD EPYC).", "r²SCAN single point with band energies (8 atoms, 270 k-points, bands at 388 k-points): 12 s on 16 vCPUs (Intel Xeon).", "r²SCAN single point with density of states (8 atoms, 120 k-points, 960-point k-mesh for the density of states): 7 s on 16 vCPUs (Intel Xeon).", "r²SCAN+SOC single point with density of states (8 atoms, 120 k-points, 960-point k-mesh for the density of states): 33 s on 16 vCPUs (AMD EPYC).", "Together these used 45 vCPU-minutes."]}}